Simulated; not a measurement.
{"formula": "La4IrAg2", "space_group": "C2/m", "property": "electric field gradients and quadrupole couplings", "method": {"name": "r²SCAN", "program": "our DFT code", "known_error": "In our tests on 74 crystals, none a known magnet or with a U, 83 quadrupole couplings lay typically 10% from the measured ones, but small ones can be far off, and in four salts with nearly degenerate d orbitals Fe's Mössbauer splittings were mostly 1.6 to 3 times too large."}, "notes": ["The gradients are for atoms at rest. Vzz is the tensor's principal value of largest size. A coupling is the size of eQVzz/h, for the isotope's tabulated quadrupole moment Q (Stone, IAEA, INDC(NDS)-0833, 2021). A site's number counts its element's sites in the structure's order. The gradients are calculated with harder PAW data than usual, which can change the gradients at elements other than Ir by about a tenth.", "Spin–orbit coupling is left out, which can move the gradients at and beside Ir. In our tests it moved some heavy elements' by next to nothing, and Bi's in Bi₂Se₃ by over half.", "The gradient at Ir is less sure than the known error says. In our repeats of gradients over 0.3 × 10²¹ V/m² that passed our other checks, our DFT code's and VASP's sizes differed by over a quarter at 17 of 48 sites of Ni and 12 of 44 of Ir, against 4% of all others.", "The gradients are those of the magnetic state, whose order, uneven filling of the orbitals or slight distortion can give a site a gradient or an asymmetry that the structure's symmetry forbids. Where it makes a site's atoms differ, the largest is given. An NQR line leaves out the hyperfine field of that order, which would split it."], "caution": "Some of these results are doubtful; see the notes after them.", "structure": {"cell": {"a": 15.067, "b": 4.599, "c": 6.426, "beta": 103.63}, "sites": [["La", "4i", 0.1497, 0, 0.8177], ["La", "4i", 0.4222, 0, 0.7273], ["Ir", "2a", 0, 0, 0], ["Ag", "4i", 0.2337, 0, 0.3577]], "relaxed_in": "r²SCAN", "starting_structure": "a calculated one from the Alexandria database"}, "values": {"sites": {"La1": {"Vzz_1e21_V_per_m2": 8.51, "asymmetry": 0.41, "isotope": "139La", "quadrupole_coupling_size_MHz": 42.4, "highest_NQR_line_MHz": 8.93}, "La2": {"Vzz_1e21_V_per_m2": 9.81, "asymmetry": 0.58, "isotope": "139La", "quadrupole_coupling_size_MHz": 48.8, "highest_NQR_line_MHz": 10.1}, "Ag": {"Vzz_1e21_V_per_m2": 7.11, "asymmetry": 0.19}}}, "ground_state": {"method": "r²SCAN", "program": "our DFT code", "energy_above_hull_meV_per_atom": 55, "magnetic_order": "ferromagnetic", "kind_of_order_is_decided_in_this_method": false}, "notes_on_the_results": {"notes": ["By Löwdin's projections, Ir's d orbitals hold 8.07 electrons, and dxy + dx²−y² − (dxz + dyz)/2 − dz² is +0.08, with z along the axis of Vzz. These counts move charge from anions to cations, so they compare only between sites with like neighbours, and to about 0.03 electron. A positive imbalance makes Vzz more positive, but uneven p orbitals, which aren't counted, often outweigh it.", "At La1, La2 and Ag, a coarser mesh of k-points may change the gradient by up to a quarter, or by 0.04 × 10²¹ V/m² where it is small.", "The remaining notes are on the crystal's structure and ground state.", "The magnetic order is undecided, since a rougher run with opposed spins, which are slight within the atomic spheres, ended near or below parallel spins and wasn't followed up. DFT often gives a metal weak moments that the real one lacks, so this one's may not be real."]}, "run_times": {"this_property": ["Our DFT code, r²SCAN single point with electric field gradients, 2 runs (7 atoms, spin-polarised, 800 eV cutoff): 4.5 min (960 k-points) and 9.7 min (2,112 k-points) on 16 vCPUs (AMD EPYC).", "Our DFT code, r²SCAN single point (7 atoms, 432 k-points, spin-polarised): 65 s on 16 vCPUs (AMD EPYC).", "Together these used 4.1 vCPU-hours."]}}